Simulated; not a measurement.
{"subject": "A step of wet etching: the Si–O bond of SiF₃–OGa(OH)₂(H₂O), attacked in water by water, helped by H₃PO₄, with 3 further water molecules", "context": "The cluster is a free molecule that stands for one site of a silicate of Ga, with no lattice to hold it. A metal starts with at most four neighbours here, fewer than it has in many solids, and so may react far more easily than its film. Its levels include its uptake of water, which is taken to be fast, so they aren't like for like with a nonmetal's. It can take up only the case's own few waters, which it shares with any second metal, so it may still have too few. The etchant is met in hot phosphoric acid. Clusters and etchants are crossed systematically, so this needn't be a workable etch, and one step's rate isn't a film's etch rate.", "cluster_smiles": "[OH][Ga]([OH])(<-[OH2])[O:2][Si:1](F)(F)F", "etchant_smiles": "[OH2:3].OP(O)(O)=O", "numbered_atoms": "1 is the centre, 2 leaves it, and 3 or an atom like it attacks. Protons on N, O, S and halogens are free to move, so the names are of the starting forms.", "total_charge": 0, "method": {"search": "A learned potential (OrbMol-v2), with a correction for the solvent that we fitted to DFT, searched at random for the complexes, intermediates and saddles, with protons passing directly or by way of the other molecules. It kept only paths on which the named etchant breaks the named bond, though a water may bind the centre too, and which leave the cluster's other bonds whole. So an attack by another of the molecules, on another bond or on a capping group may be faster. It also left out structures with a further bridge to a metal, which can be much lower. Most of that search ran on a quicker network that we taught to copy the potential, which then refined the lowest. A second search tried more of the waters on each metal, and other ways of sharing them and their protons, at the minima and saddles of the likelier paths, and a third did so again at those that then seemed to decide the barrier. DFT converged those that seemed clearly lower, and ωB97M-V chose among them. B3LYP-D4 binds each of a metal's ligands about 10 kJ/mol more weakly than ωB97M-V. That, and its liking for H₃O⁺, were then allowed for in choosing those forms, the paths and the side wells. All structures are closed shells, so no path by way of radicals, or of the solid's own electrons and holes, was searched.", "structures_and_vibrations": "B3LYP-D4 in PySCF, in a C-PCM continuum of water with SMD's radii (but at least 2 Å for metals), then converged the lowest candidates, followed each saddle downhill to both its ends by relaxations in short steps, and gave the vibrations, by differences of its forces. Its basis is def2-SVP on H to F, and def2-TZVP on heavier atoms without the main groups' f functions, with diffuse functions on N, chalcogens and halogens. Every structure, vibration and energy here is from DFT or beyond. ", "energies": "Final energies are single points by PySCF, in the def2-TZVPD basis with density fitting, in SMD's continuum of water at 25 °C, with SMD18's radii for Br and I and at least 2 Å for each metal. Elements past Kr have def2's scalar-relativistic core potentials, and there is no other relativity, no spin–orbit coupling and no counterpoise correction. The second continuum is C-PCM, with 1.2 times the van der Waals radii (1.32 Å for H, and at least 2.4 Å for metals) and no surface tensions. The values in a vacuum are on the same structures. There most ions with two or more negative charges don't bind their last electrons, which only the basis holds in. CCSD(T) is a composite estimate of its basis limit in a vacuum, with ωB97M-V's solvation energy added: Hartree–Fock in quadruple zeta, MP2's correlation extrapolated from triple and quadruple zeta (both by PySCF), and Psi4's DLPNO-CCSD(T) less its local MP2 in triple zeta, with its normal cut-offs, but for a tight one on pairs and looser ones on triples. The bases are jun-cc-pV(n+d)Z for H, B to F and Al to Cl, cc-pwCVnZ for the d block, and aug-cc-pwCVnZ less its highest diffuse shell for the heavier p block, with core potentials from Cu on. The d block's outer cores and the heavier p block's d shells are correlated, and other cores are frozen. On 14 small reactions of ours, the local approximation was 0.014 eV (0.6% of their mean size) from canonical CCSD(T) on average, and at most 0.04 eV (3%), and bound every complex a little too weakly.", "charges_and_bond_orders": "Charges, Wiberg's bond orders (both in intrinsic atomic orbitals) and frontier levels are ωB97M-V's in SMD. Atoms are numbered by their lines in that point's own structure, and angles are in degrees.", "free_energies": "A free energy adds to each method's energy the zero-point and thermal terms of a rigid rotor and harmonic oscillator, with Grimme's free-rotor entropy for soft modes, at 1 mol/L. Each state is the lowest arrangement that was found for it, with no symmetry number or entropy of conformers, so values are for one bond. Changes of conformer and of hydrogen bonds, the moves of protons away from an intermediate's centre or within the reactants' and products' complexes, and a metal's uptake of water are all taken to be fast.", "barriers_and_rates": "The barrier is the largest rise in free energy along the path, from the separate reactants, their complex, or any intermediate that is reached before that rise's top. B3LYP-D4, with estimated thermal terms, judges which minima off the path are so reached. But where such a minimum seemed deep enough to raise the barrier, and its way in lay within about 30 kJ/mol of that top, ωB97M-V at 25 °C settles it for all methods. Every method's barrier is along the path that is lowest by ωB97M-V, which needn't be its own lowest. Rates are Eyring's, with no tunnelling or recrossing. The continuum is that of pure water at 25 °C at every temperature, which is a rough stand-in for a hot or concentrated bath, and its own entropy is counted in the energy. Bringing molecules together costs a gas's entropy here, so a barrier from the separate reactants probably grows too fast with temperature, by roughly 15 kJ/mol in 100 K, and these rates give no reliable activation energy."}, "known_errors": "These calculations missed their check against measurements, in every method. On 31 measured rates of molecules in water, ωB97M-V's barriers are 13 kJ/mol (17%) off on average, which is over a hundredfold in rate. It orders 49 of 53 clearly different pairs of molecules' rates rightly, but its differences are about as far off as the measured ones are large. Against 19 etch rates of Si, Ge and their compounds, each taken as one site's barrier, it's 27 kJ/mol (30%) off, and orders only 16 of 21 clear pairs rightly, so it doesn't predict selectivities. Its 22 activation energies are 30 kJ/mol (51%) too low on average. No molecule tested an oxidation, fluoride's attack on Si, or any bond of Si or Ge but Si–O, and nothing tested HfO₂, ZrO₂, a low-k film or any III–V compound but AlN. For Si–O bonds, ωB97M-V's barriers are 13 kJ/mol (19%) too high on average for four methylsiloxanes with H₃O⁺ and OH⁻, but 30 (30%) too low against six etch rates of silica. Water's own path also runs in such a bath, so a barrier above water's doesn't mean that this etchant slows the step. In our own tests, three new searches in place of the one, with an earlier and less thorough way of following them up, moved 102 barriers by 4 kJ/mol (6%) on average, 13 of them by over 10, and by at most 26. Converging and vibrating the structures again in a triple-zeta basis on every atom moved 21 smaller cases' barriers by 1.2 kJ/mol (1.4%) on average, and by at most 4. The forces leave out the grid's response. Adding it, on a finer grid, moved 34 structures' free energies by 0.3 kJ/mol on average (0.4% of a typical barrier), and by at most 3.", "separate_reactants": {"about": "The zero of every level is the cluster alone at 1 mol/L, and the etchant together with its waters at 1 mol/L, each in the continuum. Its metal has taken up no more water there, so the other levels include any that it then binds.", "cluster": {"centre": "Si6", "centre's_charge": 2.12, "centre's_neighbours": [{"atoms": "Si6–O5", "group": "O(Ga), which leaves", "length_ang": 1.563, "bond_order": 0.9, "charge": -1.02, "hydrogen_bonds_accepted": 0}, {"atoms": "Si6–F7", "group": "F", "length_ang": 1.595, "bond_order": 0.64, "charge": -0.58, "hydrogen_bonds_accepted": 0, "angle_from_the_leaving_atom": 114}, {"atoms": "Si6–F8", "group": "F", "length_ang": 1.593, "bond_order": 0.65, "charge": -0.57, "hydrogen_bonds_accepted": 0, "angle_from_the_leaving_atom": 112}, {"atoms": "Si6–F9", "group": "F", "length_ang": 1.595, "bond_order": 0.64, "charge": -0.58, "hydrogen_bonds_accepted": 0, "angle_from_the_leaving_atom": 114}], "highest_filled_eV": -11.111, "lowest_empty_eV": 0.315, "imaginary_modes_counted_as_real_per_cm": ["37i"]}, "etchant_with_its_waters": {"molecules": "H₃PO₄ + 4 H₂O", "highest_filled_eV": -11.133}}, "mechanism": "associative: the centre takes a new group, and the bond breaks afterwards", "lowest_path_found": [{"point": "the reactants' complex", "molecules": "GaSiH₇O₅F₃⁺ + H₂PO₄⁻ + 3 H₂O", "free_energy_at_25_C_kJ_per_mol": {"ωB97M-V": -21.6, "PBE0-D3(BJ)": -26.8, "r²SCAN-D4": -36.2, "LC-ωPBE-D3(BJ)": -21.0, "ωB97M-V in C-PCM": -23.2}, "energy_without_thermal_terms_by_ωB97M-V_kJ_per_mol": -103.0, "centre": "Si6", "centre's_charge": 2.11, "centre's_neighbours": [{"atoms": "Si6–O5", "group": "O(Ga), which leaves", "length_ang": 1.566, "bond_order": 0.9, "charge": -1.01, "hydrogen_bonds_accepted": 0}, {"atoms": "Si6–F7", "group": "F", "length_ang": 1.594, "bond_order": 0.65, "charge": -0.57, "hydrogen_bonds_accepted": 0, "angle_from_the_leaving_atom": 112}, {"atoms": "Si6–F8", "group": "F", "length_ang": 1.595, "bond_order": 0.64, "charge": -0.58, "hydrogen_bonds_accepted": 0, "angle_from_the_leaving_atom": 114}, {"atoms": "Si6–F9", "group": "F", "length_ang": 1.596, "bond_order": 0.64, "charge": -0.57, "hydrogen_bonds_accepted": 0, "angle_from_the_leaving_atom": 114}]}, {"point": "saddle 1", "what": "Between the two ends of its descents, Si6–O17 forms.", "unstable_mode_per_cm": "140i", "that_mode_mostly_changes": ["Si6–O17"], "free_energy_at_25_C_kJ_per_mol": {"ωB97M-V": 8.5, "PBE0-D3(BJ)": 3.7, "r²SCAN-D4": -0.6, "LC-ωPBE-D3(BJ)": 8.2, "ωB97M-V in C-PCM": 15.0}, "energy_without_thermal_terms_by_ωB97M-V_kJ_per_mol": -73.2, "centre": "Si6", "centre's_charge": 2.05, "centre's_neighbours": [{"atoms": "Si6–O5", "group": "O(Ga), which leaves", "length_ang": 1.59, "bond_order": 0.83, "charge": -1.01, "hydrogen_bonds_accepted": 0}, {"atoms": "Si6–F7", "group": "F", "length_ang": 1.636, "bond_order": 0.59, "charge": -0.61, "hydrogen_bonds_accepted": 0, "angle_from_the_leaving_atom": 102}, {"atoms": "Si6–F8", "group": "F", "length_ang": 1.607, "bond_order": 0.62, "charge": -0.58, "hydrogen_bonds_accepted": 0, "angle_from_the_leaving_atom": 120}, {"atoms": "Si6–F9", "group": "F", "length_ang": 1.606, "bond_order": 0.63, "charge": -0.58, "hydrogen_bonds_accepted": 0, "angle_from_the_leaving_atom": 118}, {"atoms": "Si6–O17", "group": "OH₂", "length_ang": 2.278, "bond_order": 0.22, "charge": -0.74, "hydrogen_bonds_accepted": 0, "angle_from_the_leaving_atom": 88}]}, {"point": "intermediate 1", "what": "an adduct", "molecules": "GaSiH₁₁O₇F₃⁺ + H₂PO₄⁻ + H₂O", "free_energy_at_25_C_kJ_per_mol": {"ωB97M-V": -2.7, "PBE0-D3(BJ)": 8.0, "r²SCAN-D4": -12.8, "LC-ωPBE-D3(BJ)": 3.1, "ωB97M-V in C-PCM": 0.4}, "energy_without_thermal_terms_by_ωB97M-V_kJ_per_mol": -94.0, "centre": "Si6", "centre's_charge": 2.01, "centre's_neighbours": [{"atoms": "Si6–O5", "group": "O(Ga), which leaves", "length_ang": 1.62, "bond_order": 0.77, "charge": -1.0, "hydrogen_bonds_accepted": 1}, {"atoms": "Si6–F7", "group": "F", "length_ang": 1.676, "bond_order": 0.55, "charge": -0.63, "hydrogen_bonds_accepted": 0, "angle_from_the_leaving_atom": 97}, {"atoms": "Si6–F8", "group": "F", "length_ang": 1.631, "bond_order": 0.6, "charge": -0.6, "hydrogen_bonds_accepted": 0, "angle_from_the_leaving_atom": 120}, {"atoms": "Si6–F9", "group": "F", "length_ang": 1.632, "bond_order": 0.6, "charge": -0.6, "hydrogen_bonds_accepted": 0, "angle_from_the_leaving_atom": 120}, {"atoms": "Si6–O17", "group": "OH₂", "length_ang": 1.906, "bond_order": 0.4, "charge": -0.73, "hydrogen_bonds_accepted": 0, "angle_from_the_leaving_atom": 93}]}, {"point": "saddle 2", "what": "Between the two ends of its descents, H26 moves from O10 to O13 and H32 moves from O11 to O5.", "unstable_mode_per_cm": "623i", "that_mode_mostly_changes": ["O5–H32", "O11–H32"], "free_energy_at_25_C_kJ_per_mol": {"ωB97M-V": 6.1, "PBE0-D3(BJ)": 6.5, "r²SCAN-D4": -10.1, "LC-ωPBE-D3(BJ)": 4.0, "ωB97M-V in C-PCM": 11.8}, "energy_without_thermal_terms_by_ωB97M-V_kJ_per_mol": -68.8, "centre": "Si6", "centre's_charge": 2.01, "centre's_neighbours": [{"atoms": "Si6–O5", "group": "O(Ga), which leaves", "length_ang": 1.671, "bond_order": 0.65, "charge": -0.93, "hydrogen_bonds_accepted": 1}, {"atoms": "Si6–F7", "group": "F", "length_ang": 1.698, "bond_order": 0.52, "charge": -0.62, "hydrogen_bonds_accepted": 0, "angle_from_the_leaving_atom": 91}, {"atoms": "Si6–F8", "group": "F", "length_ang": 1.641, "bond_order": 0.6, "charge": -0.6, "hydrogen_bonds_accepted": 0, "angle_from_the_leaving_atom": 119}, {"atoms": "Si6–F9", "group": "F", "length_ang": 1.637, "bond_order": 0.59, "charge": -0.6, "hydrogen_bonds_accepted": 0, "angle_from_the_leaving_atom": 120}, {"atoms": "Si6–O10", "group": "OH", "length_ang": 1.76, "bond_order": 0.56, "charge": -0.86, "hydrogen_bonds_accepted": 1, "angle_from_the_leaving_atom": 93}], "other_changing_bonds": [{"atoms": "O5–H32", "length_ang": 1.247, "bond_order": 0.36}, {"atoms": "O10–H26", "length_ang": 1.473, "bond_order": 0.22}, {"atoms": "O11–H32", "length_ang": 1.172, "bond_order": 0.46}, {"atoms": "O13–H26", "length_ang": 1.051, "bond_order": 0.61}]}, {"point": "intermediate 2", "what": "an adduct", "molecules": "GaSiH₉O₆F₃⁺ + H₂PO₄⁻ + 2 H₂O", "free_energy_at_25_C_kJ_per_mol": {"ωB97M-V": -11.1, "PBE0-D3(BJ)": -8.8, "r²SCAN-D4": -23.9, "LC-ωPBE-D3(BJ)": -11.8, "ωB97M-V in C-PCM": -6.1}, "energy_without_thermal_terms_by_ωB97M-V_kJ_per_mol": -92.1, "centre": "Si6", "centre's_charge": 2.02, "centre's_neighbours": [{"atoms": "Si6–O5", "group": "OH(Ga), which leaves", "length_ang": 1.704, "bond_order": 0.59, "charge": -0.84, "hydrogen_bonds_accepted": 0}, {"atoms": "Si6–F7", "group": "F", "length_ang": 1.684, "bond_order": 0.53, "charge": -0.64, "hydrogen_bonds_accepted": 0, "angle_from_the_leaving_atom": 90}, {"atoms": "Si6–F8", "group": "F", "length_ang": 1.693, "bond_order": 0.49, "charge": -0.61, "hydrogen_bonds_accepted": 0, "angle_from_the_leaving_atom": 88}, {"atoms": "Si6–F9", "group": "F", "length_ang": 1.632, "bond_order": 0.61, "charge": -0.59, "hydrogen_bonds_accepted": 0, "angle_from_the_leaving_atom": 117}, {"atoms": "Si6–O10", "group": "OH", "length_ang": 1.67, "bond_order": 0.69, "charge": -0.86, "hydrogen_bonds_accepted": 1, "angle_from_the_leaving_atom": 123}]}, {"point": "saddle 3", "what": "Between the two ends of its descents, Si6–O5 breaks and H27 moves from O18 to O1.", "unstable_mode_per_cm": "24i", "that_mode_mostly_changes": ["O5–Si6"], "free_energy_at_25_C_kJ_per_mol": {"ωB97M-V": 9.8, "PBE0-D3(BJ)": 17.8, "r²SCAN-D4": -4.2, "LC-ωPBE-D3(BJ)": 17.1, "ωB97M-V in C-PCM": 11.8}, "energy_without_thermal_terms_by_ωB97M-V_kJ_per_mol": -70.4, "centre": "Si6", "centre's_charge": 2.05, "centre's_neighbours": [{"atoms": "Si6–O5", "group": "OH(Ga), which leaves", "length_ang": 2.345, "bond_order": 0.2, "charge": -0.81, "hydrogen_bonds_accepted": 1}, {"atoms": "Si6–F7", "group": "F", "length_ang": 1.601, "bond_order": 0.63, "charge": -0.57, "hydrogen_bonds_accepted": 0, "angle_from_the_leaving_atom": 79}, {"atoms": "Si6–F8", "group": "F", "length_ang": 1.628, "bond_order": 0.6, "charge": -0.6, "hydrogen_bonds_accepted": 0, "angle_from_the_leaving_atom": 172}, {"atoms": "Si6–F9", "group": "F", "length_ang": 1.605, "bond_order": 0.63, "charge": -0.58, "hydrogen_bonds_accepted": 0, "angle_from_the_leaving_atom": 78}, {"atoms": "Si6–O18", "group": "OH", "length_ang": 1.601, "bond_order": 0.83, "charge": -0.94, "hydrogen_bonds_accepted": 1, "angle_from_the_leaving_atom": 86}], "other_changing_bonds": [{"atoms": "O1–H27", "length_ang": 1.424, "bond_order": 0.24}, {"atoms": "O18–H27", "length_ang": 1.06, "bond_order": 0.59}]}, {"point": "the products' complex", "molecules": "GaH₁₁O₆²⁺ + SiH₂O₂F₃⁻ + H₂PO₄⁻", "free_energy_at_25_C_kJ_per_mol": {"ωB97M-V": -27.4, "PBE0-D3(BJ)": -16.6, "r²SCAN-D4": -35.2, "LC-ωPBE-D3(BJ)": -20.7, "ωB97M-V in C-PCM": -20.3}, "energy_without_thermal_terms_by_ωB97M-V_kJ_per_mol": -123.3, "centre": "Si6", "centre's_charge": 2.01, "centre's_neighbours": [{"atoms": "Si6–O5", "group": "OH₂(Ga), which leaves", "length_ang": 3.803, "bond_order": 0, "charge": -0.7, "hydrogen_bonds_accepted": 0}, {"atoms": "Si6–F7", "group": "F", "length_ang": 1.696, "bond_order": 0.52, "charge": -0.65, "hydrogen_bonds_accepted": 0}, {"atoms": "Si6–F8", "group": "F", "length_ang": 1.633, "bond_order": 0.6, "charge": -0.6, "hydrogen_bonds_accepted": 0}, {"atoms": "Si6–F9", "group": "F", "length_ang": 1.709, "bond_order": 0.48, "charge": -0.61, "hydrogen_bonds_accepted": 1}, {"atoms": "Si6–O16", "group": "OH", "length_ang": 1.671, "bond_order": 0.69, "charge": -0.87, "hydrogen_bonds_accepted": 1}, {"atoms": "Si6–O18", "group": "OH", "length_ang": 1.685, "bond_order": 0.65, "charge": -0.85, "hydrogen_bonds_accepted": 2}]}], "barrier": {"at_25_C_kJ_per_mol": {"ωB97M-V": 31.4, "PBE0-D3(BJ)": 44.6, "r²SCAN-D4": 35.7, "LC-ωPBE-D3(BJ)": 38.2, "ωB97M-V in C-PCM": 38.2}, "range_over_the_methods_kJ_per_mol": 13.2, "that_range_as_percent_of_ωB97M-V's_barrier": 42, "by_ωB97M-V_it_runs": "from intermediate 3, a side well that is reached more easily than that top, to saddle 3", "its_parts_by_ωB97M-V_kJ_per_mol": {"energy_in_a_vacuum": -20.5, "the_continuum": 67.4, "zero_point_energy": -9.3, "thermal_enthalpy": 3.6, "minus_T_times_entropy": -9.9}, "the_same_rise_by_the_structures'_B3LYP-D4_kJ_per_mol": 22.9}, "rates": [{"celsius": 25, "barrier_by_ωB97M-V_kJ_per_mol": 31.4, "log10_of_the_rate_per_second_with_1_mol_per_L_of_etchant": {"ωB97M-V": 7.3, "PBE0-D3(BJ)": 5.0, "r²SCAN-D4": 6.5, "LC-ωPBE-D3(BJ)": 6.1, "ωB97M-V in C-PCM": 6.1}}, {"celsius": 80, "barrier_by_ωB97M-V_kJ_per_mol": 31.8, "log10_of_the_rate_per_second_with_1_mol_per_L_of_etchant": {"ωB97M-V": 8.2, "PBE0-D3(BJ)": 6.2, "r²SCAN-D4": 7.5, "LC-ωPBE-D3(BJ)": 7.1, "ωB97M-V in C-PCM": 7.2}}, {"celsius": 160, "barrier_by_ωB97M-V_kJ_per_mol": 43.3, "log10_of_the_rate_per_second_with_1_mol_per_L_of_etchant": {"ωB97M-V": 7.7, "PBE0-D3(BJ)": 6.8, "r²SCAN-D4": 8.6, "LC-ωPBE-D3(BJ)": 6.8, "ωB97M-V in C-PCM": 7.2}}], "other_minima": [{"point": "intermediate 3", "what": "an adduct", "molecules": "GaSiH₁₃O₈F₃⁺ + H₂PO₄⁻", "free_energy_at_25_C_kJ_per_mol": {"ωB97M-V": -21.6, "PBE0-D3(BJ)": -7.6, "r²SCAN-D4": -32.3, "LC-ωPBE-D3(BJ)": -19.9, "ωB97M-V in C-PCM": -16.7}, "energy_without_thermal_terms_by_ωB97M-V_kJ_per_mol": -117.4, "centre": "Si6", "centre's_charge": 1.94, "centre's_neighbours": [{"atoms": "Si6–O5", "group": "OH(Ga), which leaves", "length_ang": 1.828, "bond_order": 0.45, "charge": -0.82, "hydrogen_bonds_accepted": 0}, {"atoms": "Si6–F7", "group": "F", "length_ang": 1.752, "bond_order": 0.46, "charge": -0.61, "hydrogen_bonds_accepted": 1, "angle_from_the_leaving_atom": 88}, {"atoms": "Si6–F8", "group": "F", "length_ang": 1.694, "bond_order": 0.52, "charge": -0.65, "hydrogen_bonds_accepted": 0, "angle_from_the_leaving_atom": 177}, {"atoms": "Si6–F9", "group": "F", "length_ang": 1.702, "bond_order": 0.51, "charge": -0.65, "hydrogen_bonds_accepted": 0, "angle_from_the_leaving_atom": 87}, {"atoms": "Si6–O16", "group": "OH", "length_ang": 1.776, "bond_order": 0.53, "charge": -0.86, "hydrogen_bonds_accepted": 1, "angle_from_the_leaving_atom": 90}, {"atoms": "Si6–O18", "group": "OH", "length_ang": 1.764, "bond_order": 0.54, "charge": -0.87, "hydrogen_bonds_accepted": 1, "angle_from_the_leaving_atom": 89}]}, {"point": "intermediate 4", "what": "an adduct", "molecules": "GaSiH₁₃O₈F₃⁺ + H₂PO₄⁻", "free_energy_at_25_C_kJ_per_mol": {"ωB97M-V": -20.1, "PBE0-D3(BJ)": -5.6, "r²SCAN-D4": -30.1, "LC-ωPBE-D3(BJ)": -17.1, "ωB97M-V in C-PCM": -19.9}, "energy_without_thermal_terms_by_ωB97M-V_kJ_per_mol": -115.0, "centre": "Si6", "centre's_charge": 1.95, "centre's_neighbours": [{"atoms": "Si6–O5", "group": "OH(Ga), which leaves", "length_ang": 1.776, "bond_order": 0.49, "charge": -0.83, "hydrogen_bonds_accepted": 0}, {"atoms": "Si6–F7", "group": "F", "length_ang": 1.734, "bond_order": 0.48, "charge": -0.61, "hydrogen_bonds_accepted": 1, "angle_from_the_leaving_atom": 89}, {"atoms": "Si6–F8", "group": "F", "length_ang": 1.684, "bond_order": 0.53, "charge": -0.64, "hydrogen_bonds_accepted": 0, "angle_from_the_leaving_atom": 173}, {"atoms": "Si6–F9", "group": "F", "length_ang": 1.684, "bond_order": 0.53, "charge": -0.64, "hydrogen_bonds_accepted": 0, "angle_from_the_leaving_atom": 92}, {"atoms": "Si6–O16", "group": "OH₂", "length_ang": 1.893, "bond_order": 0.4, "charge": -0.72, "hydrogen_bonds_accepted": 0, "angle_from_the_leaving_atom": 86}, {"atoms": "Si6–O18", "group": "OH", "length_ang": 1.749, "bond_order": 0.56, "charge": -0.88, "hydrogen_bonds_accepted": 1, "angle_from_the_leaving_atom": 89}]}], "ways_into_side_wells": [{"from": "intermediate 2", "to": "intermediate 4", "point": "saddle 4", "what": "Between the two ends of its descents, Si6–O18 forms.", "unstable_mode_per_cm": "83i", "that_mode_mostly_changes": ["Si6–O18"], "free_energy_at_25_C_kJ_per_mol": {"ωB97M-V": 9.3, "PBE0-D3(BJ)": 23.7, "r²SCAN-D4": 3.1, "LC-ωPBE-D3(BJ)": 16.7, "ωB97M-V in C-PCM": 10.2}, "energy_without_thermal_terms_by_ωB97M-V_kJ_per_mol": -81.8, "centre": "Si6", "centre's_charge": 2.01, "centre's_neighbours": [{"atoms": "Si6–O5", "group": "OH(Ga), which leaves", "length_ang": 1.761, "bond_order": 0.53, "charge": -0.82, "hydrogen_bonds_accepted": 0}, {"atoms": "Si6–F7", "group": "F", "length_ang": 1.65, "bond_order": 0.56, "charge": -0.58, "hydrogen_bonds_accepted": 1, "angle_from_the_leaving_atom": 94}, {"atoms": "Si6–F8", "group": "F", "length_ang": 1.679, "bond_order": 0.55, "charge": -0.63, "hydrogen_bonds_accepted": 0, "angle_from_the_leaving_atom": 172}, {"atoms": "Si6–F9", "group": "F", "length_ang": 1.648, "bond_order": 0.58, "charge": -0.61, "hydrogen_bonds_accepted": 0, "angle_from_the_leaving_atom": 89}, {"atoms": "Si6–O16", "group": "OH", "length_ang": 1.684, "bond_order": 0.66, "charge": -0.86, "hydrogen_bonds_accepted": 1, "angle_from_the_leaving_atom": 88}, {"atoms": "Si6–O18", "group": "OH₂", "length_ang": 3.003, "bond_order": 0.06, "charge": -0.82, "hydrogen_bonds_accepted": 0, "angle_from_the_leaving_atom": 85}]}, {"from": "intermediate 4", "to": "intermediate 3", "point": "saddle 5", "what": "Between the two ends of its descents, H29 moves from O16 to O3.", "unstable_mode_per_cm": "532i", "that_mode_mostly_changes": ["O3–H29", "O16–H29"], "free_energy_at_25_C_kJ_per_mol": {"ωB97M-V": -22.4, "PBE0-D3(BJ)": -10.2, "r²SCAN-D4": -35.7, "LC-ωPBE-D3(BJ)": -21.6, "ωB97M-V in C-PCM": -19.7}, "energy_without_thermal_terms_by_ωB97M-V_kJ_per_mol": -113.3, "note": "By ωB97M-V, with the thermal terms, it lies under a neighbouring minimum, and so is no barrier from that side.", "centre": "Si6", "centre's_charge": 1.94, "centre's_neighbours": [{"atoms": "Si6–O5", "group": "OH(Ga), which leaves", "length_ang": 1.803, "bond_order": 0.47, "charge": -0.82, "hydrogen_bonds_accepted": 0}, {"atoms": "Si6–F7", "group": "F", "length_ang": 1.692, "bond_order": 0.52, "charge": -0.65, "hydrogen_bonds_accepted": 0, "angle_from_the_leaving_atom": 89}, {"atoms": "Si6–F8", "group": "F", "length_ang": 1.688, "bond_order": 0.53, "charge": -0.64, "hydrogen_bonds_accepted": 0, "angle_from_the_leaving_atom": 178}, {"atoms": "Si6–F9", "group": "F", "length_ang": 1.744, "bond_order": 0.47, "charge": -0.61, "hydrogen_bonds_accepted": 1, "angle_from_the_leaving_atom": 88}, {"atoms": "Si6–O16", "group": "OH₂", "length_ang": 1.833, "bond_order": 0.46, "charge": -0.78, "hydrogen_bonds_accepted": 0, "angle_from_the_leaving_atom": 89}, {"atoms": "Si6–O18", "group": "OH", "length_ang": 1.75, "bond_order": 0.56, "charge": -0.88, "hydrogen_bonds_accepted": 1, "angle_from_the_leaving_atom": 89}], "other_changing_bonds": [{"atoms": "O3–H29", "length_ang": 1.231, "bond_order": 0.39}, {"atoms": "O16–H29", "length_ang": 1.183, "bond_order": 0.44}]}], "net_reaction": {"about": "That bond's reaction with the neutral reagent, between separate molecules in the continuum with no explicit water, each at 1 mol/L but for water, which is pure. Against eight measured equilibria, ωB97M-V's net reactions are 28 kJ/mol (109%) too favourable for the four in which HF replaces a borate's OH, and 6 (47%) off on average for the rest.", "smiles": "O + [OH][Ga]([OH])(<-[OH2])[O][Si](F)(F)F >> O[Si](F)(F)F + [OH][Ga]([OH])([OH])<-[OH2]", "free_energy_at_25_C_kJ_per_mol": {"ωB97M-V": 21.0, "PBE0-D3(BJ)": 21.2, "r²SCAN-D4": 20.3, "LC-ωPBE-D3(BJ)": 22.9, "CCSD(T)": 20.6, "ωB97M-V in C-PCM": 20.9}, "energy_without_thermal_terms_by_ωB97M-V_kJ_per_mol": 43.9}, "other_saddles_or_held_points": {"about": "These are the structures' own B3LYP-D4 energies, with no thermal terms, above the reactants' complex. None is on the paths above.", "list": [{"between": ["the products' complex", "intermediate 3"], "is_a_saddle": true, "energy_kJ_per_mol": 40.9, "changing_bonds_ang": ["O–Si 2.78"]}]}, "starts_in_the_search": 9635, "doubts": ["Some of these results are doubtful; see the notes after them."], "series": ["SiF₃ bound to a metal through O, in which what changes is the group that leaves", "SiF₃–OGa(OH)₂(H₂O) with each etchant"], "structures_ang": {"the separate cluster": ["O 0.920 -0.813 -2.324", "Ga 0.415 -0.753 -0.580", "O 0.154 -2.187 0.510", "O 1.891 0.256 0.331", "O -1.011 0.410 -0.440", "Si -1.889 1.245 0.548", "F -1.050 2.077 1.620", "F -2.788 2.316 -0.216", "F -2.912 0.373 1.407", "H 1.572 -1.511 -2.487", "H 0.794 -2.894 0.337", "H 2.080 1.150 -0.006", "H 1.824 0.331 1.300"], "the reactants' complex": ["O -0.540 1.707 -0.862", "Ga -0.907 -0.311 -0.987", "O -2.006 -0.188 0.498", "O 0.980 -0.656 -0.801", "O -1.404 -0.109 -2.769", "Si -0.995 0.811 -3.969", "F -1.359 0.150 -5.373", "F -1.720 2.231 -3.981", "F 0.565 1.137 -4.046", "O 2.637 1.315 -0.434", "O 0.518 2.438 3.832", "P 0.429 1.442 2.576", "O 0.776 2.195 1.305", "O 1.302 0.273 2.927", "O -1.108 1.058 2.559", "O -0.623 -3.548 1.055", "O -1.262 -2.312 -1.147", "O 1.492 -1.888 1.440", "H -1.354 2.236 -0.877", "H -2.385 -1.040 0.761", "H 1.610 0.138 -0.764", "H 1.210 -1.210 0.014", "H 2.698 1.968 -1.148", "H 2.078 1.741 0.265", "H 0.056 3.283 3.702", "H 0.138 -2.983 1.339", "H -0.058 1.953 -0.003", "H 1.438 -1.090 2.048", "H -1.297 -3.447 1.745", "H -1.043 -2.838 -0.309", "H -0.798 -2.743 -1.884", "H 2.376 -2.268 1.558", "H -1.443 0.556 1.731"], "saddle 1": ["O -0.433 1.325 0.845", "Ga 1.268 0.876 0.111", "O 1.872 2.423 -0.635", "O 0.995 -0.463 -1.233", "O 2.261 0.046 1.392", "Si 2.518 -1.386 2.032", "F 4.150 -1.418 2.148", "F 2.377 -2.708 1.128", "F 2.231 -1.586 3.599", "O 0.028 3.028 -2.571", "O -0.939 -1.946 -0.417", "P -2.228 -1.222 -0.757", "O -2.334 -1.028 -2.333", "O -3.491 -2.142 -0.441", "O -2.452 0.081 -0.040", "O -0.319 0.484 -3.280", "O 0.263 -1.707 2.056", "O -0.594 0.622 3.388", "H -0.482 1.162 1.833", "H 2.765 2.340 -1.004", "H 0.613 -0.102 -2.095", "H 0.305 -1.150 -0.925", "H -0.729 3.434 -2.122", "H 0.709 2.892 -1.864", "H -0.202 -1.773 1.186", "H -1.621 -0.447 -2.724", "H -3.437 -3.043 -0.804", "H -1.250 0.827 0.448", "H -0.271 1.466 -3.094", "H -0.027 0.355 -4.196", "H -0.164 -0.971 2.542", "H 0.072 0.968 4.004", "H -1.451 0.763 3.822"], "intermediate 1": ["O -0.433 2.285 0.356", "Ga 0.828 1.005 -0.646", "O 0.903 2.625 -1.975", "O -1.045 -2.327 -1.301", "O 0.798 -0.227 0.819", "Si 1.634 -1.580 1.134", "F 1.848 -1.294 2.772", "F 3.247 -1.604 0.894", "F 0.835 -2.964 1.466", "O 1.949 0.036 -1.837", "O -3.875 -0.036 2.255", "P -2.642 -0.303 1.268", "O -2.640 0.856 0.288", "O -1.389 -0.163 2.238", "O -2.719 -1.682 0.677", "O -0.823 0.330 -1.601", "O 1.538 -2.175 -0.674", "O 2.402 2.009 0.275", "H -0.124 2.485 1.255", "H 0.969 2.355 -2.906", "H -1.460 -2.943 -1.923", "H -1.696 -2.175 -0.557", "H 1.802 -1.374 -1.268", "H 2.869 0.333 -1.797", "H 0.595 -2.376 -0.930", "H 0.150 3.237 -1.920", "H -0.513 -0.148 1.727", "H -1.343 1.869 0.453", "H -0.833 -0.663 -1.671", "H -1.632 0.527 -1.052", "H -4.094 -0.784 2.836", "H 2.425 1.906 1.241", "H 2.469 2.963 0.099"], "saddle 2": ["O 1.563 1.471 0.728", "Ga -0.328 1.814 0.261", "O 0.257 2.470 -1.586", "O -0.819 1.136 2.127", "O -0.961 0.218 -0.513", "Si -2.493 -0.442 -0.405", "F -3.157 1.095 -0.123", "F -3.402 -0.556 -1.766", "F -3.065 -0.920 1.052", "O -1.912 -2.085 -0.648", "O 0.886 -1.116 -1.314", "P 1.444 -1.902 -0.102", "O 0.233 -2.668 0.539", "O 2.170 -1.046 0.887", "O 2.359 -3.075 -0.653", "O -0.362 -1.304 2.957", "O -1.008 3.484 0.573", "O 2.188 0.976 -2.530", "H 2.201 1.848 0.099", "H 1.007 1.945 -2.012", "H -0.617 0.187 2.415", "H -0.519 1.714 2.847", "H 0.522 3.404 -1.599", "H -1.812 -2.347 -1.575", "H -0.173 -1.881 2.187", "H -0.682 -2.498 0.051", "H 1.813 0.487 0.832", "H 2.208 0.867 -3.493", "H -1.179 -1.657 3.342", "H -1.461 3.535 1.426", "H 1.849 0.123 -2.174", "H -0.027 -0.460 -0.984", "H 3.277 -2.819 -0.849"], "intermediate 2": ["O -1.207 -2.595 0.676", "Ga 0.397 -1.280 0.505", "O 0.076 -0.692 2.311", "O 1.798 0.130 0.298", "O -0.521 -0.470 -0.977", "Si -2.085 0.185 -1.140", "F -1.771 0.498 -2.765", "F -2.351 -0.161 0.495", "F -3.287 -0.839 -1.551", "O -2.424 1.791 -0.833", "O -0.123 1.748 2.727", "P -0.028 2.806 1.651", "O 0.850 2.483 0.474", "O -1.481 3.236 1.170", "O 0.529 4.162 2.295", "O 1.082 -0.422 -2.927", "O 1.609 -2.626 0.214", "O 2.873 -2.259 -2.136", "H -2.027 -2.118 0.909", "H -0.670 -1.117 2.766", "H 2.545 0.047 0.912", "H 1.445 1.092 0.375", "H -0.004 0.350 2.473", "H -2.363 2.370 -1.609", "H 0.681 -0.726 -3.756", "H -1.866 2.660 0.446", "H -1.103 -3.306 1.332", "H 3.752 -1.892 -1.954", "H 1.787 -1.092 -2.703", "H 1.214 -3.510 0.244", "H 2.470 -2.431 -1.243", "H 0.096 -0.431 -1.819", "H 0.111 4.408 3.138"], "saddle 3": ["O -0.107 2.062 1.205", "Ga 0.776 0.847 0.025", "O 0.356 2.034 -1.595", "O 1.509 -0.174 1.605", "O -0.756 -0.306 -0.251", "Si -2.740 -0.144 0.990", "F -1.845 -1.041 1.968", "F -4.149 -0.254 1.798", "F -3.227 -0.897 -0.341", "O 1.928 -0.225 -1.236", "O 1.048 -4.852 0.219", "P 1.068 -3.254 0.136", "O 1.512 -2.759 1.488", "O 1.895 -2.789 -1.040", "O -0.460 -2.892 -0.115", "O -2.198 2.694 -1.552", "O 2.556 2.009 0.142", "O -2.494 1.438 0.955", "H 0.079 2.989 0.998", "H -0.617 2.291 -1.642", "H 1.509 -1.192 1.578", "H 1.067 0.089 2.429", "H 1.927 -1.246 -1.166", "H 2.429 2.946 -0.085", "H 0.879 -5.294 -0.631", "H -2.485 2.268 -0.715", "H -1.494 1.771 1.070", "H -2.725 2.269 -2.247", "H 0.580 1.625 -2.447", "H 2.958 2.003 1.027", "H -1.047 -0.191 -1.168", "H 2.856 0.060 -1.225", "H -0.590 -1.886 -0.177"], "the products' complex": ["O -1.396 1.930 -1.242", "Ga -0.560 0.165 -1.927", "O 1.089 0.806 -0.949", "O 0.585 -1.455 -2.425", "O -1.247 -0.783 -0.283", "Si -0.596 1.599 2.609", "F -1.772 1.305 3.795", "F -0.347 3.096 3.211", "F 0.578 1.909 1.407", "O -1.964 -0.269 -3.069", "O 2.320 -1.488 -0.456", "P 1.838 -2.074 0.855", "O 2.751 -3.369 1.083", "O 2.248 -1.125 2.060", "O 0.373 -2.409 0.924", "O 0.349 0.332 3.152", "O 0.286 1.197 -3.515", "O -1.731 1.402 1.379", "H -2.246 2.110 -1.677", "H 1.689 0.039 -0.720", "H 1.281 -1.659 -1.730", "H 0.064 -2.263 -2.559", "H -2.639 -0.776 -2.597", "H 0.805 1.984 -3.278", "H -0.355 1.483 -4.188", "H 0.894 1.252 -0.090", "H -1.580 1.911 -0.264", "H -2.645 1.302 1.689", "H 1.508 -0.555 2.431", "H -0.019 -0.157 3.903", "H -1.503 -0.140 0.415", "H 2.545 -3.868 1.892", "H -0.608 -1.433 0.164"], "intermediate 3": ["O -0.124 2.418 -1.275", "Ga 0.923 1.075 -0.213", "O 0.468 2.053 1.453", "O 2.136 -0.093 0.869", "O -0.656 -0.033 -0.049", "Si -2.372 0.242 0.516", "F -2.260 -1.289 1.360", "F -3.977 0.410 1.032", "F -2.876 -0.612 -0.868", "O 1.452 0.011 -1.850", "O 0.951 -4.583 -0.654", "P 0.579 -3.097 -0.203", "O 1.737 -2.613 0.624", "O 0.209 -2.237 -1.393", "O -0.719 -3.343 0.690", "O -1.760 1.067 1.964", "O 2.534 2.295 -0.493", "O -2.387 1.775 -0.356", "H -0.087 2.270 -2.235", "H 0.418 3.018 1.362", "H 2.107 0.112 1.818", "H 1.978 -1.101 0.776", "H 1.090 -0.931 -1.785", "H 3.404 1.860 -0.465", "H 0.295 -5.005 -1.235", "H -1.710 0.482 2.733", "H -1.104 2.245 -0.976", "H -2.867 2.478 0.103", "H -0.477 1.707 1.761", "H 2.522 2.839 -1.299", "H -0.580 -0.820 -0.631", "H 2.410 -0.058 -1.997", "H -1.256 -2.539 0.918"], "intermediate 4": ["O -0.111 2.452 -1.253", "Ga 0.935 1.118 -0.144", "O 0.534 2.018 1.482", "O 2.163 -0.125 0.860", "O -0.663 -0.032 -0.051", "Si -2.342 0.180 0.490", "F -2.242 -1.364 1.272", "F -3.859 0.427 1.178", "F -2.954 -0.586 -0.879", "O 1.428 0.058 -1.822", "O 0.993 -4.580 -0.766", "P 0.615 -3.124 -0.231", "O 1.795 -2.659 0.573", "O 0.182 -2.211 -1.360", "O -0.648 -3.427 0.697", "O -1.606 0.899 2.079", "O 2.588 2.292 -0.546", "O -2.348 1.760 -0.260", "H -0.087 2.273 -2.207", "H 0.443 2.975 1.364", "H 2.138 0.051 1.815", "H 2.016 -1.128 0.742", "H 1.075 -0.882 -1.768", "H 3.445 1.843 -0.442", "H 0.318 -4.994 -1.330", "H -2.222 1.462 2.574", "H -1.076 2.292 -0.944", "H -3.032 2.367 0.051", "H -0.719 1.446 1.912", "H 2.605 2.706 -1.426", "H -0.529 -0.857 -0.577", "H 2.384 -0.008 -1.984", "H -1.220 -2.643 0.903"], "saddle 4": ["O -0.044 2.373 -1.334", "Ga 0.853 1.107 -0.279", "O 0.486 2.132 1.420", "O 2.017 -0.078 0.882", "O -0.711 -0.111 0.063", "Si -2.324 -0.111 0.771", "F -2.173 -1.629 1.398", "F -3.890 0.107 1.336", "F -2.944 -0.374 -0.733", "O 1.409 -0.079 -1.843", "O 1.248 -4.561 -0.910", "P 0.721 -3.200 -0.267", "O 1.860 -2.638 0.530", "O 0.127 -2.280 -1.314", "O -0.460 -3.727 0.677", "O -1.762 1.015 1.890", "O 2.626 2.185 -0.479", "O -2.619 2.569 -0.550", "H -0.024 2.121 -2.268", "H 0.413 3.090 1.275", "H 1.891 0.083 1.831", "H 1.939 -1.083 0.742", "H 1.019 -1.005 -1.760", "H 3.447 1.672 -0.392", "H 0.605 -5.018 -1.479", "H -2.446 1.420 2.442", "H -1.670 2.523 -0.849", "H -2.594 3.120 0.245", "H -0.420 1.811 1.734", "H 2.700 2.687 -1.308", "H -0.571 -0.912 -0.503", "H 2.370 -0.186 -1.937", "H -1.079 -3.025 0.970"], "saddle 5": ["O -3.328 -0.495 0.882", "Ga -1.380 -0.318 0.248", "O -1.933 -0.118 -1.596", "O -0.826 -0.310 2.215", "O 0.509 -0.364 -0.231", "Si 1.443 -0.988 -1.641", "F 2.629 -1.554 -0.575", "F 2.319 -1.508 -2.987", "F 2.267 0.547 -1.706", "O -1.534 1.667 0.475", "O 2.720 2.217 0.324", "P 1.779 2.125 1.609", "O 2.629 2.934 2.693", "O 1.613 0.673 2.004", "O 0.505 2.900 1.419", "O 0.174 -0.272 -2.753", "O -1.341 -2.338 0.190", "O 0.511 -2.467 -1.555", "H -3.487 -1.169 1.566", "H -2.545 -0.808 -1.895", "H -0.809 -1.195 2.615", "H 0.102 0.068 2.313", "H -1.760 2.104 -0.362", "H -0.640 -2.537 -0.535", "H 2.512 1.587 -0.414", "H 0.419 0.599 -3.101", "H -3.702 0.333 1.230", "H 0.385 -2.916 -2.401", "H -0.898 -0.186 -2.260", "H -2.170 -2.763 -0.085", "H 1.071 -0.135 0.545", "H -0.719 2.158 0.853", "H 3.484 2.529 2.919"]}, "notes_on_the_results": {"doubts": ["For saddle 3: the surface is so flat that the vibrations don't confirm it as a saddle."]}, "run_times": ["search by a learned potential (OrbMol-v2) plus a model of solvation (33 atoms): 1,092 s on 32 vCPUs (AMD EPYC).", "convergence of saddles, with the descents to their ends, by B3LYP-D4 in C-PCM water, in PySCF, 9 runs (33 atoms): 679 to 1,754 s each on 16 vCPUs (AMD EPYC, Intel Xeon).", "relaxation of the lowest candidates by B3LYP-D4 in C-PCM water, in PySCF, 11 runs (33 atoms): 75 to 1,159 s each on 16 vCPUs (AMD EPYC, Intel Xeon).", "search by a learned potential (OrbMol-v2) plus a model of solvation, 5 runs (13 to 33 atoms): 99 to 3,405 s each on 16 vCPUs (AMD EPYC, Intel Xeon).", "vibrations by B3LYP-D4 in C-PCM water, in PySCF, 26 runs (33 atoms): 648 to 1,452 s each on 32 vCPUs (AMD EPYC, Intel Xeon).", "def2-TZVPD single points in PySCF, in four functionals in SMD water, and in ωB97M-V also in C-PCM and a vacuum, 19 runs (33 atoms): 604 to 1,555 s each on 16 vCPUs (AMD EPYC, Intel Xeon).", "relaxation of the lowest candidates by B3LYP-D4 in C-PCM water, in PySCF, 3 runs (13 to 20 atoms): 146 to 312 s each on 8 vCPUs (AMD EPYC, Intel Xeon).", "vibrations by B3LYP-D4 in C-PCM water, in PySCF, 3 runs (13 to 20 atoms): 237 to 352 s each on 16 vCPUs (AMD EPYC, Intel Xeon).", "def2-TZVPD single points in PySCF, in four functionals in SMD water, and in ωB97M-V also in C-PCM and a vacuum, 6 runs (3 to 20 atoms): 18 to 464 s each on 4 vCPUs (AMD EPYC, Intel Xeon).", "search by a learned potential (OrbMol-v2) plus a model of solvation, 3 runs (3 to 10 atoms): 10 to 220 s each on 4 vCPUs (AMD EPYC).", "relaxation of the lowest candidates by B3LYP-D4 in C-PCM water, in PySCF, 3 runs (3 to 10 atoms): 16 to 134 s each on 4 vCPUs (AMD EPYC).", "vibrations by B3LYP-D4 in C-PCM water, in PySCF, 3 runs (3 to 10 atoms): 7 to 166 s each on 4 vCPUs (AMD EPYC)."]}